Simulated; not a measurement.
{"formula": "Fe2O3", "space_group": "R-3c", "property": "relaxed structure and ground state", "method": {"name": "PBE+D3", "program": "dft", "in_general": "The crystal is relaxed with density functional theory in a plane-wave PAW code, using PBE+D3, with spin. That is PBE, a GGA functional, with the D3(BJ) correction for dispersion forces. DFT starts from a learned potential's guess (PET-MAD or PET-OMat) where that lies near the starting structure, and from the starting structure too where the guess goes far. A few collinear magnetic orders are tried wherever a moment survives, and the relaxation keeps the starting symmetry unless such an order lowers it. All this is at 0 K, for perfectly ordered crystals, without zero-point energy, spin–orbit coupling or a Hubbard U."}, "caution": "Some of these results are doubtful; see the notes after them.", "values": {"volume_Å3_per_atom": 9.88, "density_g_per_cm3": 5.37, "formation_energy_eV_per_atom": -1.299, "band_gap_eV": 0.52, "least_direct_gap_eV": 0.54, "magnetic_order": "antiferromagnetic", "net_spin_moment_μB_per_formula_unit": 0.0, "largest_atomic_spin_moment_μB": 3.28}, "structure": {"cell": {"a": 4.983, "c": 13.782}, "sites": [["Fe", "12c", 0, 0, 0.1442], ["O", "18e", 0.3096, 0, 0.25]], "relaxed_in": "PBE+D3", "starting_structure": "a measured one from the Crystallography Open Database", "before_relaxation": {"space_group": "R-3c", "cell": {"a": 5.036, "c": 13.747}, "sites": [["Fe", "12c", 0, 0, 0.1448], ["O", "18e", 0.3061, 0, 0.25]]}}, "measured": ["Measured at an unlisted temperature: a = 5.036 Å and c = 13.747 Å (Maslen et al., Acta Crystallographica B, 1994; COD 2101167). The relaxed volume is 1.8% smaller. In the measured cell, the relaxed fractional coordinates put every atom within 0.02 Å of its measured place."], "notes_on_the_results": {"notes": ["Relaxed Fe₂O₃: space group R-3c, 10 atoms in the primitive cell, 9.88 Å³ per atom, 5.37 g/cm³", "Neighbours: Fe has 6 O (3 at 1.92 and 3 at 2.12 Å) [FeO₆ octahedron, uneven bonds, angles 78 to 102°]. O has 4 Fe (2 at 1.92 and 2 at 2.12 Å). The shortest Fe–Fe distance is 2.92 Å.", "Formation energy: −1.299 eV per atom, from ferromagnetic bcc Fe (space group Im-3m) and O₂ molecules.", "Magnetism: undecided, since the states that were compared may fill their orbitals differently. The results here are for the one that ends lowest, which is antiferromagnetic, with no net moment. Spins are opposed in all of the Fe–Fe pairs at 2.92 Å and in none at 2.94 Å. The moments within atomic spheres, whose radii are about 0.4 of each atom's shortest bond and so grow with it, are Fe ±3.28 μB.", "This is the lowest state found from 28 collinear starts. On one structure close to the final one, rougher runs with fewer k-points give the states these energies in meV per Fe, by the share of Fe–Fe pairs that are opposed: this order (all at 2.92 Å, none at 2.94 Å and all at 3.68 Å), −490; none at 2.92 Å, half at 2.94 Å and half at 3.68 Å, −360; all at 2.92 Å, all at 2.94 Å and none at 3.68 Å, −272; none at 2.92 Å, all at 2.94 Å and all at 3.68 Å, −236; parallel (2.6 μB on Fe), 0. With each relaxed and with the full k-points, this state lies 159 meV per Fe below parallel spins. The list leaves out further states, from −102 up. In the list, the states at −360, −236 and 0 are metals.", "The starting symmetry leaves electrons in a partly filled degenerate level, which this order's lower symmetry splits. Parallel spins weren't found with it split alike, so the difference between the two isn't a coupling of spins alone, and isn't counted as one.", "Band gap (PBE+D3): 0.52 eV, indirect, from a point near k = (0.13, 0.47, 0.11) to a point near k = (0.45, 0, 0.93). At their nearest, the two edges' k-points lie 0.19 Å⁻¹ apart. The least direct gap is 0.54 eV, at a point near k = (0.1, 0.48, 0.15). Here k is in the reciprocal axes of the conventional cell."]}, "run_times": {"this_calculation": ["PBE+D3 single point, 33 runs: from 4 s (10 atoms, 6×6×6 k-mesh, light settings) to 31 s (10 atoms, 11×11×11 k-mesh, spin-polarised) on 4 vCPUs (Intel Xeon), summing to 5.8 min.", "PBE+D3 single point (40 atoms, 64 k-points, spin-polarised, light settings): 19 s on 16 vCPUs (Intel Xeon).", "PBE+D3 relaxation, 7 runs (spin-polarised): from 5 s (10 atoms, 448 k-points, 4 steps) to 2.5 min (40 atoms, 126 k-points, 8 steps) on 16 vCPUs, summing to 3.6 min.", "PBE+D3 single point with band energies, 2 runs (10 atoms, 432 k-points, spin-polarised): 6 s (bands at 92 k-points) and 9 s (bands at 250 k-points) on 16 vCPUs.", "PBE+D3 single point with band energies (10 atoms, 432 k-points, bands at 60 k-points, spin-polarised): 22 s on 4 vCPUs (Intel Xeon).", "s-dftd3, D3 dispersion energies at several volumes (10 atoms): 1 s on 4 vCPUs (AMD EPYC).", "Together these used 91 vCPU-minutes."]}}